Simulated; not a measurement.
{"formula": "Ca3Pd3TlPb2", "space_group": "Amm2", "property": "Bader charges", "method": {"name": "r²SCAN, with Bader's analysis of the density", "program": "our DFT code", "known_error": "In our tests on over 100 crystals, our DFT code's and VASP's mean charges of an element differed by 0.01 e in the median, and by about 0.3 e at most, in perchlorates, where our DFT code's match a calculation with all the electrons."}, "notes": ["Sites are numbered by element in the order of the structure's list, and are given only where an element's atoms differ by 0.05 e or more.", "A Bader charge is not an oxidation state: in a salt it's usually smaller, and in an alloy it also counts how the atoms share the space.", "Our own script averages the atoms' charges, and gives any maximum of the density on a bond between two like atoms of a non-metal or metalloid to those atoms.", "Electrons between the atoms, as in an electride, count as an atom's unless the density has a maximum there.", "The values leave out spin–orbit coupling."], "values": {"mean_charges_e": {"Ca": 1.38, "Pd": -1.02, "Tl": -0.4, "Pb": -0.34}, "charges_of_unlike_sites_e": {"Pd1": -0.78, "Pd2": -1.14}, "mean_basin_volumes_Å3": {"Ca": 14.1, "Pd": 26.5, "Tl": 28.8, "Pb": 29.5}}, "structure": {"cell": {"a": 3.965, "b": 13.528, "c": 7.808}, "sites": [["Ca", "2a", 0, 0, 0], ["Ca", "4d", 0, 0.1998, 0.3939], ["Pd", "2a", 0, 0, 0.5986], ["Pd", "4e", 0.5, 0.1682, 0.0936], ["Tl", "2b", 0.5, 0, 0.3274], ["Pb", "4e", 0.5, 0.1322, 0.7277]], "relaxed_in": "r²SCAN", "starting_structure": "a calculated one from the Open Quantum Materials Database"}, "ground_state": {"method": "r²SCAN", "program": "our DFT code", "energy_above_hull_meV_per_atom": 4, "magnetic_order": "none"}, "run_times": {"this_property": ["Our DFT code, r²SCAN single point with Bader charges (9 atoms, 480 k-points): 79 s on 4 vCPUs (Intel Xeon)."]}}